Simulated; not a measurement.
{"material": "amorphous Tm₀.₇Al₀.₃O₀.₉₁N₀.₃₉ on GaN", "family": "amorphous insulators on GaN and silicon carbide", "design": {"channel": "GaN", "host": "Tm", "guest": "Al", "share": 0.3, "nitrogen": 0.3}, "what": "one periodic stack of amorphous Tm₀.₇Al₀.₃O₀.₉₁N₀.₃₉ and GaN(0001), with two interfaces", "formula": "Al15Ga120Tm35H18N142O51", "method": "Quenched from the melt with the learned potential PET-MAD, and partly relaxed in r²SCAN (our DFT code) with the channel's inner planes held. The barriers use this stack's line-up, HSE06 edges for the channel, and dielectric-dependent PBE0 edges for the vibrating glass. The channel is two mirrored halves, whose backs are capped with hydrogen and face each other across a gap.", "check_against_measurements": {"summary": "Barriers for holes were compared with 18 photoemission values from three groups, mostly of simple oxides on GaN. A change of insulator within one group's values was 0.63 eV off, against 1.03 eV for predicting no change, but among the metal oxides alone it was hardly better than predicting no change. Barriers for electrons failed the same check (1.6 eV off, no better than no change), and oxynitrides, the interface's own dipole and the other properties are unchecked.", "properties": {"barrier for holes": {"bar": "missed, with an error in a change of 0.63 eV, where 0.5 was allowed and predicting no change gives 1.03", "least_change_taken_as_resolved": "0.65 eV"}}, "failed": {"barrier for electrons": "an error in a change of 1.63 eV, against a bar of 0.50 and 1.60 for predicting no change"}}, "known_limit": "Against 12 measured cases on GaN and SiC, ten of this method's conduction edges were within about 0.8 eV, as often high as low. MgO's was about 3 eV too low, and that of an oxide of Al and Ti 1.5 eV too high. So a change in the barrier for electrons between insulators was no better than predicting none. Where our DFT code holds a lanthanide's 4f shell in the core, it uses pslibrary's PAW files with an added f projector. That projector was set by agreement with VASP, so a repeat in VASP isn't wholly independent.", "caveats": ["The learned potential treated Tm as Lu. DFT has Tm with its 4f shell in the core, so the edges leave out any 4f levels.", "By our own rule, a cell is partly crystallised if its cations' strongest Bragg peak is over half a perfect crystal's. Glassy ones have 0.15 to 0.4 of it, and some lie between.", "The hybrid's gaps of these glasses can miss those of real films by about 2 eV either way. Silica's is 9.9 eV against a measured 8.9 (Afanas'ev and Stesmans, 2000), and MgO's barriers on GaN are 2.3 eV for holes and 0.1 for electrons, against a measured 1.2 and 2.8 (Supardan and colleagues, 2019)."], "quench_ps": 13.8, "partly_crystallised": false, "strongest_bragg_peak_of_the_cations": 0.243, "barriers_ev": {"electrons": 0.694, "holes": 0.353}, "r2scan_gap_at_one_k_point_ev": 1.325, "largest_force_left_ev_angstrom": 0.051, "structure_from_learned_potential": {"lattice_angstrom": [[9.567, 5.524, 0.0], [-9.567, 5.524, 0.0], [0.0, 0.0, 47.16]], "sites_fractional": [["Ga", 0.0006, 0.5091, 0.5926], ["Ga", 0.156, 0.8363, 0.5957], ["Ga", 0.9902, 0.9989, 0.5946], ["Ga", 0.1591, 0.3324, 0.5872], ["Ga", 0.3244, 0.6687, 0.5963], ["Ga", 0.3261, 0.1682, 0.595], ["Ga", 0.4909, 0.4973, 0.5983], ["Ga", 0.6534, 0.8317, 0.5958], ["Ga", 0.4882, 0.002, 0.5983], ["Ga", 0.6635, 0.3363, 0.5935], ["Ga", 0.8223, 0.6667, 0.5938], ["Ga", 0.8219, 0.1599, 0.5929], ["N", 0.1678, 0.6763, 0.58], ["N", 0.3256, 0.0011, 0.5815], ["N", 0.1592, 0.166, 0.5801], ["N", 0.3274, 0.5014, 0.5827], ["N", 0.4915, 0.8368, 0.5827], ["N", 0.4946, 0.3365, 0.5819], ["N", 0.6514, 0.6642, 0.5821], ["N", 0.822, 0.9946, 0.5809], ["N", 0.6574, 0.1646, 0.5817], ["N", 0.8274, 0.5009, 0.5798], ["N", 0.9911, 0.8343, 0.5803], ["N", 0.9907, 0.3309, 0.5809], ["Ga", 0.1679, 0.669, 0.5395], ["Ga", 0.3326, 0.9991, 0.5404], ["Ga", 0.1662, 0.1647, 0.5387], ["Ga", 0.3356, 0.5027, 0.5397], ["Ga", 0.4993, 0.8347, 0.5408], ["Ga", 0.4992, 0.3342, 0.5403], ["Ga", 0.6646, 0.6665, 0.5404], ["Ga", 0.8319, 0.9983, 0.5396], ["Ga", 0.6641, 0.1656, 0.54], ["Ga", 0.8321, 0.5002, 0.5392], ["Ga", 0.9996, 0.8331, 0.5396], ["Ga", 0.9972, 0.3331, 0.5386], ["N", 0.0, 0.5, 0.5263], ["N", 0.1667, 0.8333, 0.5263], ["N", 0.0, 0.0, 0.5263], ["N", 0.1667, 0.3333, 0.5263], ["N", 0.3333, 0.6667, 0.5263], ["N", 0.3333, 0.1667, 0.5263], ["N", 0.5, 0.5, 0.5263], ["N", 0.6667, 0.8333, 0.5263], ["N", 0.5, 0.0, 0.5263], ["N", 0.6667, 0.3333, 0.5263], ["N", 0.8333, 0.6667, 0.5263], ["N", 0.8333, 0.1667, 0.5263], ["Ga", 0.0, 0.5, 0.4848], ["Ga", 0.1667, 0.8333, 0.4848], ["Ga", 0.0, 0.0, 0.4848], ["Ga", 0.1667, 0.3333, 0.4848], ["Ga", 0.3333, 0.6667, 0.4848], ["Ga", 0.3333, 0.1667, 0.4848], ["Ga", 0.5, 0.5, 0.4848], ["Ga", 0.6667, 0.8333, 0.4848], ["Ga", 0.5, 0.0, 0.4848], ["Ga", 0.6667, 0.3333, 0.4848], ["Ga", 0.8333, 0.6667, 0.4848], ["Ga", 0.8333, 0.1667, 0.4848], ["N", 0.1667, 0.6667, 0.4712], ["N", 0.3333, 1.0, 0.4712], ["N", 0.1667, 0.1667, 0.4712], ["N", 0.3333, 0.5, 0.4712], ["N", 0.5, 0.8333, 0.4712], ["N", 0.5, 0.3333, 0.4712], ["N", 0.6667, 0.6667, 0.4712], ["N", 0.8333, 1.0, 0.4712], ["N", 0.6667, 0.1667, 0.4712], ["N", 0.8333, 0.5, 0.4712], ["N", 0.0, 0.8333, 0.4712], ["N", 1.0, 0.3333, 0.4712], ["Ga", 0.1667, 0.6667, 0.4297], ["Ga", 0.3333, 1.0, 0.4297], ["Ga", 0.1667, 0.1667, 0.4297], ["Ga", 0.3333, 0.5, 0.4297], ["Ga", 0.5, 0.8333, 0.4297], ["Ga", 0.5, 0.3333, 0.4297], ["Ga", 0.6667, 0.6667, 0.4297], ["Ga", 0.8333, 1.0, 0.4297], ["Ga", 0.6667, 0.1667, 0.4297], ["Ga", 0.8333, 0.5, 0.4297], ["Ga", 0.0, 0.8333, 0.4297], ["Ga", 1.0, 0.3333, 0.4297], ["N", 0.0, 0.5, 0.4162], ["N", 0.1667, 0.8333, 0.4162], ["N", 0.0, 0.0, 0.4162], ["N", 0.1667, 0.3333, 0.4162], ["N", 0.3333, 0.6667, 0.4162], ["N", 0.3333, 0.1667, 0.4162], ["N", 0.5, 0.5, 0.4162], ["N", 0.6667, 0.8333, 0.4162], ["N", 0.5, 0.0, 0.4162], ["N", 0.6667, 0.3333, 0.4162], ["N", 0.8333, 0.6667, 0.4162], ["N", 0.8333, 0.1667, 0.4162], ["Ga", 0.0, 0.5, 0.3747], ["Ga", 0.1667, 0.8333, 0.3747], ["Ga", 0.0, 0.0, 0.3747], ["Ga", 0.1667, 0.3333, 0.3747], ["Ga", 0.3333, 0.6667, 0.3747], ["Ga", 0.3333, 0.1667, 0.3747], ["Ga", 0.5, 0.5, 0.3747], ["Ga", 0.6667, 0.8333, 0.3747], ["Ga", 0.5, 0.0, 0.3747], ["Ga", 0.6667, 0.3333, 0.3747], ["Ga", 0.8333, 0.6667, 0.3747], ["Ga", 0.8333, 0.1667, 0.3747], ["N", 0.1667, 0.6667, 0.3611], ["N", 0.3333, 1.0, 0.3611], ["N", 0.1667, 0.1667, 0.3611], ["N", 0.3333, 0.5, 0.3611], ["N", 0.5, 0.8333, 0.3611], ["N", 0.5, 0.3333, 0.3611], ["N", 0.6667, 0.6667, 0.3611], ["N", 0.8333, 1.0, 0.3611], ["N", 0.6667, 0.1667, 0.3611], ["N", 0.8333, 0.5, 0.3611], ["N", 0.0, 0.8333, 0.3611], ["N", 1.0, 0.3333, 0.3611], ["H", 0.3333, 1.0, 0.3395], ["H", 0.1667, 0.1667, 0.3395], ["H", 0.3333, 0.5, 0.3395], ["H", 0.5, 0.8333, 0.3395], ["H", 0.6667, 0.6667, 0.3395], ["H", 0.6667, 0.1667, 0.3395], ["H", 0.8333, 0.5, 0.3395], ["H", 0.0, 0.8333, 0.3395], ["H", 1.0, 0.3333, 0.3395], ["Ga", 0.002, 0.4984, 0.0016], ["Ga", 0.1728, 0.8284, 0.9986], ["Ga", 0.0056, 0.9992, 0.9964], ["Ga", 0.1725, 0.3359, 0.9989], ["Ga", 0.3409, 0.664, 0.0008], ["Ga", 0.3321, 0.1601, 0.0002], ["Ga", 0.4992, 0.4946, 0.9997], ["Ga", 0.674, 0.8361, 0.0006], ["Ga", 0.5053, 0.9967, 0.0017], ["Ga", 0.6691, 0.3257, 0.9999], ["Ga", 0.8316, 0.6602, 0.0008], ["Ga", 0.8457, 0.1698, 0.9997], ["N", 0.1725, 0.6644, 0.0135], ["N", 0.3361, 0.9953, 0.0133], ["N", 0.1687, 0.1639, 0.0135], ["N", 0.3387, 0.4985, 0.0143], ["N", 0.505, 0.8308, 0.0143], ["N", 0.503, 0.3296, 0.0127], ["N", 0.6656, 0.6642, 0.0129], ["N", 0.8401, 0.9995, 0.0134], ["N", 0.6739, 0.1647, 0.0139], ["N", 0.8317, 0.4945, 0.0139], ["N", 0.0035, 0.8296, 0.0118], ["N", 0.0054, 0.3347, 0.0146], ["Ga", 0.1677, 0.6669, 0.055], ["Ga", 0.3332, 0.9993, 0.0549], ["Ga", 0.1661, 0.1659, 0.0544], ["Ga", 0.3334, 0.4991, 0.0552], ["Ga", 0.5006, 0.8327, 0.0555], ["Ga", 0.5003, 0.3328, 0.0547], ["Ga", 0.666, 0.6663, 0.0549], ["Ga", 0.835, 0.0004, 0.0547], ["Ga", 0.6685, 0.167, 0.0552], ["Ga", 0.8329, 0.4991, 0.0553], ["Ga", 0.001, 0.8342, 0.054], ["Ga", 0.001, 0.3332, 0.0553], ["N", 0.0, 0.5, 0.0686], ["N", 0.1667, 0.8333, 0.0686], ["N", 0.0, 0.0, 0.0686], ["N", 0.1667, 0.3333, 0.0686], ["N", 0.3333, 0.6667, 0.0686], ["N", 0.3333, 0.1667, 0.0686], ["N", 0.5, 0.5, 0.0686], ["N", 0.6667, 0.8333, 0.0686], ["N", 0.5, 0.0, 0.0686], ["N", 0.6667, 0.3333, 0.0686], ["N", 0.8333, 0.6667, 0.0686], ["N", 0.8333, 0.1667, 0.0686], ["Ga", 0.0, 0.5, 0.1101], ["Ga", 0.1667, 0.8333, 0.1101], ["Ga", 0.0, 0.0, 0.1101], ["Ga", 0.1667, 0.3333, 0.1101], ["Ga", 0.3333, 0.6667, 0.1101], ["Ga", 0.3333, 0.1667, 0.1101], ["Ga", 0.5, 0.5, 0.1101], ["Ga", 0.6667, 0.8333, 0.1101], ["Ga", 0.5, 0.0, 0.1101], ["Ga", 0.6667, 0.3333, 0.1101], ["Ga", 0.8333, 0.6667, 0.1101], ["Ga", 0.8333, 0.1667, 0.1101], ["N", 0.1667, 0.6667, 0.1237], ["N", 0.3333, 1.0, 0.1237], ["N", 0.1667, 0.1667, 0.1237], ["N", 0.3333, 0.5, 0.1237], ["N", 0.5, 0.8333, 0.1237], ["N", 0.5, 0.3333, 0.1237], ["N", 0.6667, 0.6667, 0.1237], ["N", 0.8333, 1.0, 0.1237], ["N", 0.6667, 0.1667, 0.1237], ["N", 0.8333, 0.5, 0.1237], ["N", 0.0, 0.8333, 0.1237], ["N", 1.0, 0.3333, 0.1237], ["Ga", 0.1667, 0.6667, 0.1652], ["Ga", 0.3333, 1.0, 0.1652], ["Ga", 0.1667, 0.1667, 0.1652], ["Ga", 0.3333, 0.5, 0.1652], ["Ga", 0.5, 0.8333, 0.1652], ["Ga", 0.5, 0.3333, 0.1652], ["Ga", 0.6667, 0.6667, 0.1652], ["Ga", 0.8333, 1.0, 0.1652], ["Ga", 0.6667, 0.1667, 0.1652], ["Ga", 0.8333, 0.5, 0.1652], ["Ga", 0.0, 0.8333, 0.1652], ["Ga", 1.0, 0.3333, 0.1652], ["N", 0.0, 0.5, 0.1788], ["N", 0.1667, 0.8333, 0.1788], ["N", 0.0, 0.0, 0.1788], ["N", 0.1667, 0.3333, 0.1788], ["N", 0.3333, 0.6667, 0.1788], ["N", 0.3333, 0.1667, 0.1788], ["N", 0.5, 0.5, 0.1788], ["N", 0.6667, 0.8333, 0.1788], ["N", 0.5, 0.0, 0.1788], ["N", 0.6667, 0.3333, 0.1788], ["N", 0.8333, 0.6667, 0.1788], ["N", 0.8333, 0.1667, 0.1788], ["Ga", 0.0, 0.5, 0.2203], ["Ga", 0.1667, 0.8333, 0.2203], ["Ga", 0.0, 0.0, 0.2203], ["Ga", 0.1667, 0.3333, 0.2203], ["Ga", 0.3333, 0.6667, 0.2203], ["Ga", 0.3333, 0.1667, 0.2203], ["Ga", 0.5, 0.5, 0.2203], ["Ga", 0.6667, 0.8333, 0.2203], ["Ga", 0.5, 0.0, 0.2203], ["Ga", 0.6667, 0.3333, 0.2203], ["Ga", 0.8333, 0.6667, 0.2203], ["Ga", 0.8333, 0.1667, 0.2203], ["N", 0.1667, 0.6667, 0.2339], ["N", 0.3333, 1.0, 0.2339], ["N", 0.1667, 0.1667, 0.2339], ["N", 0.3333, 0.5, 0.2339], ["N", 0.5, 0.8333, 0.2339], ["N", 0.5, 0.3333, 0.2339], ["N", 0.6667, 0.6667, 0.2339], ["N", 0.8333, 1.0, 0.2339], ["N", 0.6667, 0.1667, 0.2339], ["N", 0.8333, 0.5, 0.2339], ["N", 0.0, 0.8333, 0.2339], ["N", 1.0, 0.3333, 0.2339], ["H", 0.3333, 1.0, 0.2555], ["H", 0.1667, 0.1667, 0.2555], ["H", 0.3333, 0.5, 0.2555], ["H", 0.5, 0.8333, 0.2555], ["H", 0.6667, 0.6667, 0.2555], ["H", 0.6667, 0.1667, 0.2555], ["H", 0.8333, 0.5, 0.2555], ["H", 0.0, 0.8333, 0.2555], ["H", 1.0, 0.3333, 0.2555], ["N", 0.318, 0.1662, 0.6347], ["Tm", 0.6405, 0.0056, 0.663], ["N", 0.9547, 0.7868, 0.8976], ["O", 0.0047, 0.6705, 0.7573], ["O", 0.385, 0.0717, 0.8119], ["O", 0.7727, 0.6288, 0.7914], ["N", 0.8917, 0.8982, 0.8149], ["O", 0.3488, 0.4704, 0.7014], ["Tm", 0.6641, 0.498, 0.6627], ["O", 0.2415, 0.4642, 0.7951], ["N", 0.7188, 0.4702, 0.729], ["O", 0.6742, 0.856, 0.9597], ["O", 0.2164, 0.1757, 0.8078], ["Al", 0.69, 0.0183, 0.9494], ["Tm", 0.9039, 0.219, 0.709], ["Tm", 0.6653, 0.4795, 0.9358], ["O", 0.1533, 0.9933, 0.7563], ["Tm", 0.2887, 0.8091, 0.657], ["Tm", 0.0995, 0.3471, 0.8775], ["O", 0.1701, 0.7469, 0.6975], ["O", 0.3485, 0.1554, 0.9608], ["Tm", 0.4921, 0.1346, 0.9355], ["O", 0.4977, 0.7755, 0.9005], ["O", 0.6567, 0.3229, 0.6337], ["Tm", 0.5888, 0.1144, 0.8194], ["Tm", 0.9568, 0.8216, 0.7748], ["Al", 0.9717, 0.6563, 0.6434], ["O", 0.1098, 0.2023, 0.9108], ["O", 0.0287, 0.2931, 0.6695], ["N", 0.012, 0.0053, 0.9559], ["O", 0.5312, 0.6914, 0.7475], ["Al", 0.0258, 0.1732, 0.9478], ["Al", 0.7768, 0.7309, 0.8858], ["Tm", 0.7985, 0.0059, 0.838], ["O", 0.2543, 0.6461, 0.7551], ["Al", 0.1521, 0.0133, 0.6475], ["O", 0.3047, 0.4964, 0.8623], ["N", 0.0231, 0.5351, 0.6307], ["Tm", 0.0569, 0.0372, 0.7225], ["O", 0.4725, 0.4856, 0.6394], ["Al", 0.0703, 0.5559, 0.7628], ["N", 0.9791, 0.4197, 0.7351], ["Tm", 0.7015, 0.8649, 0.7223], ["O", 0.4944, 0.487, 0.9588], ["Al", 0.5926, 0.0593, 0.76], ["O", 0.7124, 0.3187, 0.8411], ["O", 0.1683, 0.0284, 0.8538], ["Tm", 0.9925, 0.8138, 0.9436], ["Tm", 0.7766, 0.4601, 0.7726], ["O", 0.821, 0.1811, 0.8145], ["Tm", 0.0272, 0.0137, 0.8875], ["O", 0.2103, 0.7163, 0.8952], ["Tm", 0.5548, 0.5282, 0.7264], ["Tm", 0.8921, 0.2379, 0.7709], ["O", 0.6417, 0.8338, 0.6368], ["Tm", 0.6083, 0.2506, 0.7164], ["O", 0.8746, 0.5345, 0.6732], ["O", 0.0437, 0.4503, 0.9092], ["O", 0.5531, 0.6545, 0.8156], ["N", 0.6554, 0.6732, 0.6886], ["Al", 0.7363, 0.7028, 0.8202], ["Tm", 0.2446, 0.4201, 0.7453], ["O", 0.7289, 0.2119, 0.6859], ["O", 0.5896, 0.9638, 0.8545], ["Tm", 0.5287, 0.6812, 0.9376], ["Al", 0.8786, 0.3581, 0.8283], ["O", 0.5339, 0.003, 0.963], ["Al", 0.9473, 0.1241, 0.6547], ["O", 0.4443, 0.0357, 0.7386], ["O", 0.7772, 0.8992, 0.881], ["N", 0.4748, 0.0136, 0.6397], ["O", 0.0612, 0.2174, 0.7406], ["Tm", 0.3344, 0.817, 0.7248], ["Tm", 0.9962, 0.597, 0.8831], ["N", 0.844, 0.0109, 0.686], ["O", 0.6692, 0.3077, 0.9587], ["Tm", 0.32, 0.2986, 0.9367], ["O", 0.3873, 0.3451, 0.7526], ["Tm", 0.8666, 0.3462, 0.9361], ["N", 0.4991, 0.2872, 0.6825], ["N", 0.9745, 0.4566, 0.7944], ["N", 0.9955, 0.0162, 0.6344], ["O", 0.4715, 0.8331, 0.6902], ["Tm", 0.3796, 0.4486, 0.8259], ["Al", 0.4864, 0.1849, 0.6487], ["Tm", 0.6211, 0.4, 0.872], ["O", 0.6674, 0.0652, 0.9139], ["O", 0.9942, 0.5082, 0.9625], ["N", 0.7417, 0.0748, 0.7404], ["O", 0.8194, 0.1479, 0.6332], ["Al", 0.635, 0.9351, 0.8891], ["O", 0.4416, 0.3129, 0.8438], ["Al", 0.3165, 0.1435, 0.8348], ["O", 0.638, 0.6168, 0.9074], ["Tm", 0.35, 0.7125, 0.8664], ["Tm", 0.8758, 0.356, 0.6516], ["N", 0.6481, 0.2329, 0.7751], ["Tm", 0.4621, 0.6413, 0.6672], ["Tm", 0.8069, 0.8266, 0.6572], ["O", 0.7979, 0.4561, 0.9031], ["O", 0.7327, 0.6282, 0.8537], ["N", 0.8576, 0.1674, 0.9586], ["Tm", 0.4373, 0.7191, 0.7875], ["O", 0.8762, 0.861, 0.7387], ["N", 0.8148, 0.6633, 0.6332], ["Tm", 0.3159, 0.2954, 0.6711], ["O", 0.3382, 0.6745, 0.6357], ["O", 0.1706, 0.8069, 0.9588], ["Al", 0.0621, 0.0588, 0.8279], ["O", 0.5414, 0.9381, 0.7881], ["Tm", 0.9444, 0.5841, 0.7145], ["Al", 0.1404, 0.5268, 0.8174], ["O", 0.8128, 0.6485, 0.9617], ["N", 0.0008, 0.1444, 0.8532], ["O", 0.2886, 0.6954, 0.8218], ["N", 0.0309, 0.4671, 0.85], ["N", 0.4927, 0.297, 0.9092], ["O", 0.1638, 0.0801, 0.6835], ["N", 0.1737, 0.3373, 0.9599], ["Tm", 0.1833, 0.6347, 0.9394], ["O", 0.3586, 0.6659, 0.9612], ["Tm", 0.3467, 0.1467, 0.7714], ["N", 0.1289, 0.839, 0.6374]]}, "structure_after_r2scan": {"lattice_angstrom": [[9.567, 5.524, 0.0], [-9.567, 5.524, 0.0], [0.0, 0.0, 47.16]], "sites_fractional": [["Ga", 0.0077, 0.5126, 0.593], ["Ga", 0.1615, 0.8383, 0.5961], ["Ga", 0.9957, 0.0012, 0.5951], ["Ga", 0.1636, 0.3333, 0.5875], ["Ga", 0.3306, 0.6691, 0.5961], ["Ga", 0.3318, 0.1704, 0.5948], ["Ga", 0.4968, 0.4975, 0.599], ["Ga", 0.6595, 0.833, 0.5964], ["Ga", 0.493, 0.0031, 0.5983], ["Ga", 0.6698, 0.338, 0.5941], ["Ga", 0.8271, 0.6679, 0.5949], ["Ga", 0.8278, 0.1615, 0.5933], ["N", 0.1743, 0.679, 0.5799], ["N", 0.3301, 0.0024, 0.5814], ["N", 0.164, 0.1672, 0.58], ["N", 0.333, 0.5015, 0.5827], ["N", 0.4977, 0.8383, 0.5827], ["N", 0.5011, 0.3381, 0.582], ["N", 0.6564, 0.6653, 0.5826], ["N", 0.8273, 0.9961, 0.5811], ["N", 0.6631, 0.1662, 0.5818], ["N", 0.833, 0.5028, 0.5802], ["N", 0.9957, 0.8356, 0.5807], ["N", 0.9955, 0.3329, 0.581], ["Ga", 0.1688, 0.6698, 0.5395], ["Ga", 0.333, 0.9992, 0.5405], ["Ga", 0.1665, 0.1646, 0.5389], ["Ga", 0.3363, 0.5027, 0.5399], ["Ga", 0.5002, 0.8352, 0.541], ["Ga", 0.5003, 0.3346, 0.5404], ["Ga", 0.6652, 0.6665, 0.5408], ["Ga", 0.8324, 0.9983, 0.5399], ["Ga", 0.6647, 0.1658, 0.5403], ["Ga", 0.8328, 0.5005, 0.5396], ["Ga", 0.9999, 0.8332, 0.54], ["Ga", 0.9977, 0.3333, 0.5389], ["N", 0.0, 0.5, 0.5263], ["N", 0.1667, 0.8333, 0.5263], ["N", 0.0, 0.0, 0.5263], ["N", 0.1667, 0.3333, 0.5263], ["N", 0.3333, 0.6667, 0.5263], ["N", 0.3333, 0.1667, 0.5263], ["N", 0.5, 0.5, 0.5263], ["N", 0.6667, 0.8333, 0.5263], ["N", 0.5, 0.0, 0.5263], ["N", 0.6667, 0.3333, 0.5263], ["N", 0.8333, 0.6667, 0.5263], ["N", 0.8333, 0.1667, 0.5263], ["Ga", 0.0, 0.5, 0.4848], ["Ga", 0.1667, 0.8333, 0.4848], ["Ga", 0.0, 0.0, 0.4848], ["Ga", 0.1667, 0.3333, 0.4848], ["Ga", 0.3333, 0.6667, 0.4848], ["Ga", 0.3333, 0.1667, 0.4848], ["Ga", 0.5, 0.5, 0.4848], ["Ga", 0.6667, 0.8333, 0.4848], ["Ga", 0.5, 0.0, 0.4848], ["Ga", 0.6667, 0.3333, 0.4848], ["Ga", 0.8333, 0.6667, 0.4848], ["Ga", 0.8333, 0.1667, 0.4848], ["N", 0.1667, 0.6667, 0.4712], ["N", 0.3333, 1.0, 0.4712], ["N", 0.1667, 0.1667, 0.4712], ["N", 0.3333, 0.5, 0.4712], ["N", 0.5, 0.8333, 0.4712], ["N", 0.5, 0.3333, 0.4712], ["N", 0.6667, 0.6667, 0.4712], ["N", 0.8333, 1.0, 0.4712], ["N", 0.6667, 0.1667, 0.4712], ["N", 0.8333, 0.5, 0.4712], ["N", 0.0, 0.8333, 0.4712], ["N", 1.0, 0.3333, 0.4712], ["Ga", 0.1667, 0.6667, 0.4297], ["Ga", 0.3333, 1.0, 0.4297], ["Ga", 0.1667, 0.1667, 0.4297], ["Ga", 0.3333, 0.5, 0.4297], ["Ga", 0.5, 0.8333, 0.4297], ["Ga", 0.5, 0.3333, 0.4297], ["Ga", 0.6667, 0.6667, 0.4297], ["Ga", 0.8333, 1.0, 0.4297], ["Ga", 0.6667, 0.1667, 0.4297], ["Ga", 0.8333, 0.5, 0.4297], ["Ga", 0.0, 0.8333, 0.4297], ["Ga", 1.0, 0.3333, 0.4297], ["N", 0.0, 0.5, 0.4162], ["N", 0.1667, 0.8333, 0.4162], ["N", 0.0, 0.0, 0.4162], ["N", 0.1667, 0.3333, 0.4162], ["N", 0.3333, 0.6667, 0.4162], ["N", 0.3333, 0.1667, 0.4162], ["N", 0.5, 0.5, 0.4162], ["N", 0.6667, 0.8333, 0.4162], ["N", 0.5, 0.0, 0.4162], ["N", 0.6667, 0.3333, 0.4162], ["N", 0.8333, 0.6667, 0.4162], ["N", 0.8333, 0.1667, 0.4162], ["Ga", 0.0, 0.5, 0.3747], ["Ga", 0.1667, 0.8333, 0.3747], ["Ga", 0.0, 0.0, 0.3747], ["Ga", 0.1667, 0.3333, 0.3747], ["Ga", 0.3333, 0.6667, 0.3747], ["Ga", 0.3333, 0.1667, 0.3747], ["Ga", 0.5, 0.5, 0.3747], ["Ga", 0.6667, 0.8333, 0.3747], ["Ga", 0.5, 0.0, 0.3747], ["Ga", 0.6667, 0.3333, 0.3747], ["Ga", 0.8333, 0.6667, 0.3747], ["Ga", 0.8333, 0.1667, 0.3747], ["N", 0.1667, 0.6667, 0.3611], ["N", 0.3333, 1.0, 0.3611], ["N", 0.1667, 0.1667, 0.3611], ["N", 0.3333, 0.5, 0.3611], ["N", 0.5, 0.8333, 0.3611], ["N", 0.5, 0.3333, 0.3611], ["N", 0.6667, 0.6667, 0.3611], ["N", 0.8333, 1.0, 0.3611], ["N", 0.6667, 0.1667, 0.3611], ["N", 0.8333, 0.5, 0.3611], ["N", 0.0, 0.8333, 0.3611], ["N", 1.0, 0.3333, 0.3611], ["H", 0.3333, 1.0, 0.3395], ["H", 0.1667, 0.1667, 0.3395], ["H", 0.3333, 0.5, 0.3395], ["H", 0.5, 0.8333, 0.3395], ["H", 0.6667, 0.6667, 0.3395], ["H", 0.6667, 0.1667, 0.3395], ["H", 0.8333, 0.5, 0.3395], ["H", 0.0, 0.8333, 0.3395], ["H", 1.0, 0.3333, 0.3395], ["Ga", 0.9994, 0.4982, 0.0013], ["Ga", 0.1719, 0.8284, 0.9986], ["Ga", 0.0057, 0.0026, 0.9966], ["Ga", 0.1709, 0.3383, 0.9987], ["Ga", 0.3398, 0.6649, 0.0008], ["Ga", 0.3319, 0.1612, 0.0007], ["Ga", 0.4972, 0.4948, 0.9998], ["Ga", 0.6722, 0.8359, 0.0006], ["Ga", 0.5038, 0.9974, 0.0023], ["Ga", 0.6675, 0.3263, 0.0001], ["Ga", 0.8298, 0.6616, 0.0011], ["Ga", 0.8426, 0.1694, 0.9998], ["N", 0.1708, 0.6639, 0.0134], ["N", 0.3345, 0.9953, 0.0135], ["N", 0.1689, 0.1663, 0.0136], ["N", 0.3376, 0.4997, 0.0144], ["N", 0.5041, 0.8314, 0.0145], ["N", 0.5023, 0.3307, 0.013], ["N", 0.6639, 0.6647, 0.0131], ["N", 0.8387, 0.9996, 0.0135], ["N", 0.6722, 0.1656, 0.0142], ["N", 0.8304, 0.4958, 0.0139], ["N", 0.0029, 0.831, 0.0116], ["N", 0.0027, 0.335, 0.0145], ["Ga", 0.1674, 0.6666, 0.0549], ["Ga", 0.3329, 0.9992, 0.055], ["Ga", 0.1662, 0.1665, 0.0544], ["Ga", 0.3333, 0.4993, 0.0552], ["Ga", 0.5005, 0.8327, 0.0555], ["Ga", 0.5003, 0.3332, 0.0548], ["Ga", 0.6656, 0.6664, 0.0549], ["Ga", 0.8348, 0.0004, 0.0547], ["Ga", 0.6684, 0.1672, 0.0552], ["Ga", 0.8328, 0.4991, 0.0552], ["Ga", 0.001, 0.8344, 0.0539], ["Ga", 0.0005, 0.3332, 0.0552], ["N", 0.0, 0.5, 0.0686], ["N", 0.1667, 0.8333, 0.0686], ["N", 0.0, 0.0, 0.0686], ["N", 0.1667, 0.3333, 0.0686], ["N", 0.3333, 0.6667, 0.0686], ["N", 0.3333, 0.1667, 0.0686], ["N", 0.5, 0.5, 0.0686], ["N", 0.6667, 0.8333, 0.0686], ["N", 0.5, 0.0, 0.0686], ["N", 0.6667, 0.3333, 0.0686], ["N", 0.8333, 0.6667, 0.0686], ["N", 0.8333, 0.1667, 0.0686], ["Ga", 0.0, 0.5, 0.1101], ["Ga", 0.1667, 0.8333, 0.1101], ["Ga", 0.0, 0.0, 0.1101], ["Ga", 0.1667, 0.3333, 0.1101], ["Ga", 0.3333, 0.6667, 0.1101], ["Ga", 0.3333, 0.1667, 0.1101], ["Ga", 0.5, 0.5, 0.1101], ["Ga", 0.6667, 0.8333, 0.1101], ["Ga", 0.5, 0.0, 0.1101], ["Ga", 0.6667, 0.3333, 0.1101], ["Ga", 0.8333, 0.6667, 0.1101], ["Ga", 0.8333, 0.1667, 0.1101], ["N", 0.1667, 0.6667, 0.1237], ["N", 0.3333, 1.0, 0.1237], ["N", 0.1667, 0.1667, 0.1237], ["N", 0.3333, 0.5, 0.1237], ["N", 0.5, 0.8333, 0.1237], ["N", 0.5, 0.3333, 0.1237], ["N", 0.6667, 0.6667, 0.1237], ["N", 0.8333, 1.0, 0.1237], ["N", 0.6667, 0.1667, 0.1237], ["N", 0.8333, 0.5, 0.1237], ["N", 0.0, 0.8333, 0.1237], ["N", 1.0, 0.3333, 0.1237], ["Ga", 0.1667, 0.6667, 0.1652], ["Ga", 0.3333, 1.0, 0.1652], ["Ga", 0.1667, 0.1667, 0.1652], ["Ga", 0.3333, 0.5, 0.1652], ["Ga", 0.5, 0.8333, 0.1652], ["Ga", 0.5, 0.3333, 0.1652], ["Ga", 0.6667, 0.6667, 0.1652], ["Ga", 0.8333, 1.0, 0.1652], ["Ga", 0.6667, 0.1667, 0.1652], ["Ga", 0.8333, 0.5, 0.1652], ["Ga", 0.0, 0.8333, 0.1652], ["Ga", 1.0, 0.3333, 0.1652], ["N", 0.0, 0.5, 0.1788], ["N", 0.1667, 0.8333, 0.1788], ["N", 0.0, 0.0, 0.1788], ["N", 0.1667, 0.3333, 0.1788], ["N", 0.3333, 0.6667, 0.1788], ["N", 0.3333, 0.1667, 0.1788], ["N", 0.5, 0.5, 0.1788], ["N", 0.6667, 0.8333, 0.1788], ["N", 0.5, 0.0, 0.1788], ["N", 0.6667, 0.3333, 0.1788], ["N", 0.8333, 0.6667, 0.1788], ["N", 0.8333, 0.1667, 0.1788], ["Ga", 0.0, 0.5, 0.2203], ["Ga", 0.1667, 0.8333, 0.2203], ["Ga", 0.0, 0.0, 0.2203], ["Ga", 0.1667, 0.3333, 0.2203], ["Ga", 0.3333, 0.6667, 0.2203], ["Ga", 0.3333, 0.1667, 0.2203], ["Ga", 0.5, 0.5, 0.2203], ["Ga", 0.6667, 0.8333, 0.2203], ["Ga", 0.5, 0.0, 0.2203], ["Ga", 0.6667, 0.3333, 0.2203], ["Ga", 0.8333, 0.6667, 0.2203], ["Ga", 0.8333, 0.1667, 0.2203], ["N", 0.1667, 0.6667, 0.2339], ["N", 0.3333, 1.0, 0.2339], ["N", 0.1667, 0.1667, 0.2339], ["N", 0.3333, 0.5, 0.2339], ["N", 0.5, 0.8333, 0.2339], ["N", 0.5, 0.3333, 0.2339], ["N", 0.6667, 0.6667, 0.2339], ["N", 0.8333, 1.0, 0.2339], ["N", 0.6667, 0.1667, 0.2339], ["N", 0.8333, 0.5, 0.2339], ["N", 0.0, 0.8333, 0.2339], ["N", 1.0, 0.3333, 0.2339], ["H", 0.3333, 1.0, 0.2555], ["H", 0.1667, 0.1667, 0.2555], ["H", 0.3333, 0.5, 0.2555], ["H", 0.5, 0.8333, 0.2555], ["H", 0.6667, 0.6667, 0.2555], ["H", 0.6667, 0.1667, 0.2555], ["H", 0.8333, 0.5, 0.2555], ["H", 0.0, 0.8333, 0.2555], ["H", 1.0, 0.3333, 0.2555], ["N", 0.3278, 0.1726, 0.6343], ["Tm", 0.6526, 0.014, 0.6627], ["N", 0.9407, 0.7856, 0.8983], ["O", 0.0159, 0.6815, 0.7574], ["O", 0.3654, 0.0674, 0.8163], ["O", 0.7662, 0.6331, 0.7883], ["N", 0.8866, 0.8986, 0.8146], ["O", 0.3754, 0.4801, 0.7041], ["Tm", 0.6791, 0.4987, 0.6661], ["O", 0.1834, 0.4239, 0.795], ["N", 0.7266, 0.4695, 0.7285], ["O", 0.6696, 0.8528, 0.9597], ["O", 0.2052, 0.1809, 0.8108], ["Al", 0.6838, 0.0147, 0.9496], ["Tm", 0.9252, 0.2388, 0.7116], ["Tm", 0.663, 0.4809, 0.9364], ["O", 0.1689, 0.0077, 0.7575], ["Tm", 0.2967, 0.8047, 0.6571], ["Tm", 0.0915, 0.3471, 0.8762], ["O", 0.1914, 0.7403, 0.6985], ["O", 0.3492, 0.1566, 0.9616], ["Tm", 0.4894, 0.1333, 0.9355], ["O", 0.4845, 0.7678, 0.9001], ["O", 0.6675, 0.3252, 0.6343], ["Tm", 0.576, 0.1279, 0.8208], ["Tm", 0.9676, 0.8296, 0.7753], ["Al", 0.9821, 0.661, 0.6436], ["O", 0.0954, 0.2065, 0.9109], ["O", 0.0455, 0.3014, 0.67], ["N", 0.017, 0.0137, 0.956], ["O", 0.5315, 0.7304, 0.7456], ["Al", 0.0212, 0.1782, 0.9481], ["Al", 0.766, 0.7289, 0.8845], ["Tm", 0.775, 0.0021, 0.8346], ["O", 0.2664, 0.6549, 0.7599], ["Al", 0.1639, 0.0197, 0.6472], ["O", 0.289, 0.4908, 0.8567], ["N", 0.0384, 0.5435, 0.631], ["Tm", 0.0705, 0.0426, 0.7224], ["O", 0.4844, 0.4861, 0.64], ["Al", 0.0811, 0.5703, 0.7657], ["N", 0.0208, 0.4369, 0.7373], ["Tm", 0.7221, 0.8989, 0.7245], ["O", 0.4894, 0.4853, 0.959], ["Al", 0.6179, 0.0788, 0.7628], ["O", 0.7034, 0.3334, 0.8407], ["O", 0.1513, 0.0321, 0.8567], ["Tm", 0.9906, 0.8162, 0.9438], ["Tm", 0.7625, 0.4507, 0.7735], ["O", 0.812, 0.1953, 0.814], ["Tm", 0.0021, 0.0126, 0.8888], ["O", 0.2016, 0.7142, 0.8946], ["Tm", 0.581, 0.5588, 0.7297], ["Tm", 0.9546, 0.2611, 0.7765], ["O", 0.6569, 0.8385, 0.6374], ["Tm", 0.6086, 0.2441, 0.7166], ["O", 0.8933, 0.5427, 0.6741], ["O", 0.0378, 0.4512, 0.9089], ["O", 0.5496, 0.6595, 0.8144], ["N", 0.6714, 0.6783, 0.6899], ["Al", 0.7321, 0.7043, 0.8183], ["Tm", 0.2535, 0.4414, 0.7446], ["O", 0.7457, 0.2209, 0.6875], ["O", 0.5723, 0.9615, 0.8548], ["Tm", 0.5229, 0.6777, 0.9372], ["Al", 0.8679, 0.3679, 0.8287], ["O", 0.5315, 0.0038, 0.9638], ["Al", 0.961, 0.1319, 0.6559], ["O", 0.4898, 0.0151, 0.7348], ["O", 0.7593, 0.8922, 0.8798], ["N", 0.4827, 0.016, 0.6394], ["O", 0.0919, 0.2291, 0.7394], ["Tm", 0.3671, 0.8035, 0.7247], ["Tm", 0.985, 0.5973, 0.8834], ["N", 0.8575, 0.022, 0.6875], ["O", 0.6658, 0.3089, 0.9591], ["Tm", 0.3104, 0.2918, 0.9367], ["O", 0.4009, 0.3928, 0.7663], ["Tm", 0.8605, 0.3435, 0.9353], ["N", 0.5032, 0.281, 0.6825], ["N", 0.963, 0.4649, 0.795], ["N", 0.0077, 0.0246, 0.6348], ["O", 0.4907, 0.8352, 0.6872], ["Tm", 0.3633, 0.4374, 0.8184], ["Al", 0.494, 0.1873, 0.6481], ["Tm", 0.6074, 0.4111, 0.8725], ["O", 0.6581, 0.058, 0.9142], ["O", 0.9864, 0.507, 0.9623], ["N", 0.7833, 0.1092, 0.7471], ["O", 0.8327, 0.1536, 0.6336], ["Al", 0.6204, 0.9294, 0.8886], ["O", 0.4318, 0.3196, 0.843], ["Al", 0.3018, 0.1461, 0.8385], ["O", 0.6254, 0.6044, 0.9049], ["Tm", 0.3393, 0.7074, 0.8653], ["Tm", 0.8902, 0.3616, 0.6519], ["N", 0.5898, 0.2248, 0.7753], ["Tm", 0.4826, 0.649, 0.6668], ["Tm", 0.823, 0.8328, 0.6585], ["O", 0.7881, 0.4524, 0.9034], ["O", 0.7326, 0.6327, 0.852], ["N", 0.851, 0.1645, 0.9589], ["Tm", 0.4515, 0.7477, 0.7892], ["O", 0.8841, 0.8698, 0.7396], ["N", 0.8219, 0.6627, 0.6343], ["Tm", 0.3269, 0.3021, 0.6714], ["O", 0.3526, 0.6752, 0.6351], ["O", 0.1678, 0.8037, 0.959], ["Al", 0.0468, 0.0584, 0.8295], ["O", 0.5727, 0.9632, 0.7927], ["Tm", 0.9681, 0.5886, 0.7155], ["Al", 0.1294, 0.5219, 0.8185], ["O", 0.8077, 0.6526, 0.9621], ["N", 0.9763, 0.14, 0.8532], ["O", 0.2822, 0.6886, 0.82], ["N", 0.0205, 0.4715, 0.8506], ["N", 0.4817, 0.2926, 0.9095], ["O", 0.1746, 0.0831, 0.6832], ["N", 0.1691, 0.3434, 0.9599], ["Tm", 0.1779, 0.6291, 0.9391], ["O", 0.357, 0.668, 0.9613], ["Tm", 0.3523, 0.1703, 0.7769], ["N", 0.1378, 0.8439, 0.6379]]}, "definitions": "The barrier for holes is the channel's valence edge less the insulator's, and that for electrons is the insulator's conduction edge less the channel's. By our own rule, the glass's valence edge passes over one filled level for every 20 anions, which in oxides usually puts it 0.2 to 0.7 eV under the highest, and with nitrogen can put it further. Its conduction edge passes over up to as many empty levels that are spread over fewer than ten atoms.", "run_times": ["r²SCAN and HSE06 on the channel's crystal in our DFT code (4 atoms): 11 s on 16 vCPUs (Intel Xeon).", "melt, quench and vibrations of the glass with PET-MAD, 6 runs (106 atoms): 1,789 to 2,173 s each on 4 vCPUs (AMD EPYC).", "r²SCAN relaxation of the glass in our DFT code, 6 runs (106 atoms): 152 to 330 s each on 16 vCPUs (AMD EPYC, Intel Xeon).", "levels of the glass in our DFT code, once with HSE06 and twice with dielectric-dependent PBE0, 6 runs (106 atoms): 190 to 588 s each on 16 vCPUs (AMD EPYC, Intel Xeon).", "melt and quench of the insulator on the channel with PET-MAD, 10 runs (291 atoms): 1,271 to 1,626 s each on 16 vCPUs (AMD EPYC).", "r²SCAN relaxation of the stack in our DFT code, 10 runs (381 atoms): 532 to 1,026 s each on 16 vCPUs (AMD EPYC, Intel Xeon)."]}